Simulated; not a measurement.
{"formula": "WMoSeS3", "space_group": "P3m1", "property": "orbital make-up of the electronic states", "method": {"name": "r²SCAN+rVV10, with Löwdin's projections of the states", "program": "our DFT code", "known_error": "In our tests on 61 crystals, our DFT code and VASP agreed within 0.05 eV on a centre and 1 point on a share nine times in ten, but another choice of orbitals often changes a share by 10 to 60% of itself, and typically moves a centre by 0.1 eV, or by 0.3 for an early metal's d and 0.7 for a metal's p."}, "notes": ["Our DFT code projects the states on free atoms' orbitals, made orthogonal by Löwdin's method, and our own script averages over energy, so counts and shares are approximate.", "A shell's centre is the mean energy of the middle 80% of its filled states, over all its element's atoms, and its marks are the means around their 10% and 90% points. Its count includes its share of the bonds, so a formally empty shell has one too.", "Energies are from the valence-band top, and states are counted down to −17 eV. A shell may have gaps between its marks, so its centre is a mean and needn't be a level. Weight in a distant band can pull a mark far out, and the centre too.", "The shares of the highest filled and the lowest empty state are means over any states that are degenerate with them. Those within 0.3 eV can differ, since a flatter band nearby can outweigh that state.", "The rest of the states lies in shells that aren't named, such as most elements' outer s, or in no orbital, as between the atoms. Most metals' empty p shells aren't projected on, so their neighbours' counts and shares take in part of that weight.", "These states are calculated without spin–orbit coupling, which would split Se 4p and W 5d.", "The remaining notes are on the crystal's structure and ground state.", "With spin–orbit coupling a gap in r²SCAN+rVV10 is usually too narrow, so it needn't be nearer the real one than the gap without."], "caution": "The crystal's structure or ground state is in some doubt; see the notes after the results.", "structure": {"cell": {"a": 3.203, "c": 25.254}, "sites": [["W", "1a", 0, 0, 0], ["W", "1b", "1/3", "2/3", 0.2549], ["Mo", "1a", 0, 0, 0.5091], ["Mo", "1b", "1/3", "2/3", 0.7543], ["Se", "1a", 0, 0, 0.1876], ["Se", "1a", 0, 0, 0.3223], ["S", "1a", 0, 0, 0.693], ["S", "1a", 0, 0, 0.8155], ["S", "1b", "1/3", "2/3", 0.0614], ["S", "1b", "1/3", "2/3", 0.4478], ["S", "1b", "1/3", "2/3", 0.5703], ["S", "1b", "1/3", "2/3", 0.9386]], "relaxed_in": "r²SCAN+rVV10", "starting_structure": "a calculated one from the Alexandria database"}, "values": {"filled_shells": {"W 5d": {"electrons_per_atom": 5.0, "centre_eV": -3.47, "lower_mark_eV": null, "upper_mark_eV": -0.9}, "Mo 4d": {"electrons_per_atom": 5.1, "centre_eV": -3.82, "lower_mark_eV": null, "upper_mark_eV": -1.4}, "Se 4p": {"electrons_per_atom": 4.2, "centre_eV": -3.52, "lower_mark_eV": -6.1, "upper_mark_eV": -1.1}, "S 3p": {"electrons_per_atom": 4.3, "centre_eV": -4.13, "lower_mark_eV": -6.4, "upper_mark_eV": -2.0}}, "shares_within_0.3_eV_of_the_valence_band_top_percent": {"W 5d": 61, "Se 4p": 17, "S 3p": 10, "Mo 4d": 7, "the rest": 5}, "shares_within_0.3_eV_of_the_conduction_band_bottom_percent": {"Mo 4d": 70, "S 3p": 21, "W 5d": 2, "Se 4p": 1, "the rest": 6}, "shares_of_the_highest_filled_state_percent": {"W 5d": 44, "S 3p": 23, "Mo 4d": 17, "Se 4p": 9, "the rest": 7}, "shares_of_the_lowest_empty_state_percent": {"Mo 4d": 81, "S 3p": 12, "the rest": 7}}, "ground_state": {"method": "r²SCAN+rVV10", "program": "our DFT code", "energy_above_hull_meV_per_atom": 26, "magnetic_order": "none"}, "notes_on_the_results": {"notes": ["Part of W 5d lies far down, among the s bands, which pull its lower mark down to −9.0 eV, so that isn't given as a value.", "Part of Mo 4d lies far down, among the s bands, which pull its lower mark down to −9.0 eV, so that isn't given as a value.", "The remaining notes are on the crystal's structure and ground state.", "The crystal's relaxation moved far from the starting structure.", "At its size, the gap in r²SCAN+rVV10 is typically 20 to 40% too narrow, by our tests, and can be under half the real one."]}, "run_times": {"this_property": ["Our DFT code, r²SCAN+rVV10 single point with density of states (12 atoms, 363 k-points, 1,200-point k-mesh for the density of states): 36 s on 16 vCPUs (AMD EPYC)."]}}